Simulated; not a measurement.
{"material": "amorphous B₀.₉Hf₀.₁O₁.₅₅ on GaN", "family": "amorphous insulators on GaN and silicon carbide", "design": {"channel": "GaN", "host": "B", "guest": "Hf", "share": 0.1, "nitrogen": 0}, "what": "one cell of amorphous B₀.₉Hf₀.₁O₁.₅₅", "formula": "Hf5B44O76", "method": "Quenched from the melt with the learned potential PET-MAD, which also gave the vibrations, and relaxed with its cell in r²SCAN (our DFT code). The gap with vibrations is from one snapshot, so its difference from the gap at rest is noisy. A gap is at Γ. It passes over one filled level for every 20 anions, and up to as many empty ones that are spread over fewer than ten atoms. The optical permittivity is from r²SCAN in VASP.", "check_against_measurements": {"summary": "Barriers for holes were compared with 18 photoemission values from three groups, mostly of simple oxides on GaN. A change of insulator within one group's values was 0.63 eV off, against 1.03 eV for predicting no change, but among the metal oxides alone it was hardly better than predicting no change. Barriers for electrons failed the same check (1.6 eV off, no better than no change), and oxynitrides, the interface's own dipole and the other properties are unchecked.", "properties": {"barrier for holes": {"bar": "missed, with an error in a change of 0.63 eV, where 0.5 was allowed and predicting no change gives 1.03", "least_change_taken_as_resolved": "0.65 eV"}}, "failed": {"barrier for electrons": "an error in a change of 1.63 eV, against a bar of 0.50 and 1.60 for predicting no change"}}, "caveats": ["The hybrid's gaps of these glasses can miss those of real films by about 2 eV either way. Silica's is 9.9 eV against a measured 8.9 (Afanas'ev and Stesmans, 2000), and MgO's barriers on GaN are 2.3 eV for holes and 0.1 for electrons, against a measured 1.2 and 2.8 (Supardan and colleagues, 2019)."], "caution": "Some of these results are doubtful; see the notes after them.", "quench_ps": 14.1, "partly_crystallised": false, "density_g_cm3": 2.511, "optical_permittivity_zz": 2.257, "gap_ev": {"r2scan": 6.054, "hse06": 7.191, "dielectric_dependent_pbe0": 9.889, "dielectric_dependent_pbe0_with_vibrations": 9.145}, "cations": {"B": {"anions_around": 3.023, "median_bond_angstrom": 1.366}, "Hf": {"anions_around": 6.2, "median_bond_angstrom": 2.064}}, "largest_force_left_ev_angstrom": 0.035, "structure_from_learned_potential": {"lattice_angstrom": [[12.075, 0.0, 0.0], [0.0, 12.075, 0.0], [0.0, 0.0, 12.075]], "sites_fractional": [["B", 0.4147, 0.447, 0.4071], ["O", 0.686, 0.1763, 0.4407], ["O", 0.0424, 0.5692, 0.9627], ["O", 0.9912, 0.5896, 0.3012], ["B", 0.7432, 0.0718, 0.9993], ["O", 0.1318, 0.878, 0.7872], ["O", 0.96, 0.4265, 0.6524], ["B", 0.7961, 0.4401, 0.0802], ["O", 0.9796, 0.2568, 0.7841], ["Hf", 0.7157, 0.0757, 0.5719], ["B", 0.5548, 0.0486, 0.0582], ["O", 0.659, 0.0066, 0.0437], ["O", 0.9261, 0.2313, 0.9686], ["B", 0.2101, 0.801, 0.7894], ["O", 0.2337, 0.2795, 0.2319], ["B", 0.8963, 0.9902, 0.4733], ["O", 0.1118, 0.4607, 0.7808], ["O", 0.359, 0.2257, 0.0829], ["O", 0.0713, 0.2465, 0.5466], ["O", 0.1187, 0.2493, 0.9238], ["O", 0.679, 0.8243, 0.3878], ["B", 0.3195, 0.8358, 0.1983], ["O", 0.1907, 0.1392, 0.1075], ["Hf", 0.1895, 0.1, 0.9092], ["O", 0.954, 0.6175, 0.6551], ["B", 0.7908, 0.5553, 0.4405], ["O", 0.7921, 0.9787, 0.4242], ["O", 0.7926, 0.3206, 0.3507], ["B", 0.4701, 0.2452, 0.0745], ["O", 0.2272, 0.7446, 0.8893], ["B", 0.5542, 0.7578, 0.7641], ["B", 0.0024, 0.4525, 0.7604], ["O", 0.3819, 0.1239, 0.6886], ["B", 0.5069, 0.7586, 0.1618], ["B", 0.7567, 0.2625, 0.4421], ["O", 0.8328, 0.3893, 0.1752], ["B", 0.1217, 0.5644, 0.0437], ["B", 0.0954, 0.1182, 0.1718], ["O", 0.88, 0.5206, 0.4983], ["O", 0.1034, 0.78, 0.4067], ["B", 0.1692, 0.2471, 0.5027], ["B", 0.8079, 0.0838, 0.8023], ["B", 0.3232, 0.1082, 0.4675], ["O", 0.7985, 0.6002, 0.3366], ["O", 0.8244, 0.1012, 0.0712], ["B", 0.0111, 0.2481, 0.8923], ["O", 0.4948, 0.7302, 0.0552], ["B", 0.7558, 0.8989, 0.3461], ["O", 0.1932, 0.1243, 0.7404], ["B", 0.6167, 0.369, 0.1139], ["O", 0.7891, 0.148, 0.7083], ["O", 0.6509, 0.3248, 0.2127], ["O", 0.0654, 0.0173, 0.9489], ["O", 0.1066, 0.0619, 0.2698], ["Hf", 0.9812, 0.894, 0.8685], ["O", 0.5258, 0.7273, 0.8692], ["B", 0.1787, 0.039, 0.3526], ["O", 0.9037, 0.0789, 0.5414], ["B", 0.7581, 0.3419, 0.2475], ["O", 0.7113, 0.9205, 0.6228], ["O", 0.2721, 0.5659, 0.823], ["O", 0.2978, 0.8977, 0.1068], ["B", 0.8976, 0.7142, 0.6842], ["O", 0.523, 0.4736, 0.4035], ["B", 0.2725, 0.1355, 0.6689], ["O", 0.2091, 0.3099, 0.4205], ["B", 0.0739, 0.8853, 0.4347], ["B", 0.9263, 0.5243, 0.5987], ["O", 0.2512, 0.1632, 0.5478], ["O", 0.3755, 0.3715, 0.3301], ["O", 0.8674, 0.5023, 0.0222], ["O", 0.5669, 0.6617, 0.3767], ["O", 0.6811, 0.7519, 0.9939], ["O", 0.7379, 0.098, 0.8903], ["O", 0.9277, 0.7667, 0.7763], ["O", 0.6611, 0.7652, 0.733], ["O", 0.1502, 0.9702, 0.4365], ["O", 0.9031, 0.8559, 0.0072], ["O", 0.9666, 0.9039, 0.4584], ["O", 0.2802, 0.0925, 0.365], ["O", 0.226, 0.5961, 0.0145], ["Hf", 0.7904, 0.8035, 0.1058], ["B", 0.9195, 0.1614, 0.0563], ["O", 0.3271, 0.021, 0.9563], ["B", 0.5918, 0.5614, 0.422], ["B", 0.5739, 0.7357, 0.9716], ["B", 0.0876, 0.5883, 0.243], ["O", 0.814, 0.7507, 0.616], ["O", 0.686, 0.4326, 0.051], ["O", 0.8081, 0.2907, 0.5401], ["B", 0.6208, 0.7483, 0.3289], ["B", 0.1747, 0.7525, 0.323], ["O", 0.4244, 0.0818, 0.5006], ["O", 0.7927, 0.899, 0.2429], ["O", 0.8885, 0.0078, 0.7991], ["O", 0.4688, 0.7778, 0.6918], ["O", 0.0961, 0.5285, 0.1477], ["O", 0.5433, 0.1615, 0.0527], ["O", 0.8678, 0.6793, 0.175], ["O", 0.271, 0.7726, 0.6967], ["O", 0.2502, 0.4834, 0.6473], ["B", 0.2751, 0.3212, 0.3284], ["B", 0.4619, 0.1033, 0.6097], ["O", 0.9253, 0.4714, 0.8405], ["O", 0.2371, 0.8338, 0.2768], ["B", 0.7273, 0.8152, 0.655], ["O", 0.995, 0.1508, 0.1406], ["B", 0.3649, 0.966, 0.0448], ["O", 0.5103, 0.3497, 0.0798], ["B", 0.2105, 0.5049, 0.7511], ["B", 0.3244, 0.5377, 0.5811], ["B", 0.888, 0.6219, 0.2686], ["B", 0.2657, 0.2189, 0.143], ["O", 0.6862, 0.5399, 0.4806], ["O", 0.4723, 0.9768, 0.0832], ["O", 0.6104, 0.7608, 0.2137], ["O", 0.3763, 0.6343, 0.6036], ["O", 0.5668, 0.1022, 0.6338], ["B", 0.9453, 0.5143, 0.9436], ["O", 0.1775, 0.6482, 0.2791], ["Hf", 0.9294, 0.2342, 0.6302], ["O", 0.4168, 0.7851, 0.2248], ["B", 0.3705, 0.7268, 0.6703], ["B", 0.2419, 0.6356, 0.9085], ["O", 0.3427, 0.4855, 0.4829]]}, "structure_after_r2scan": {"lattice_angstrom": [[12.389, -0.158, -0.229], [-0.158, 11.601, 0.238], [-0.229, 0.238, 11.901]], "sites_fractional": [["B", 0.3961, 0.4817, 0.4407], ["O", 0.7094, 0.1573, 0.4049], ["O", 0.9898, 0.587, 0.9479], ["O", 0.9692, 0.5918, 0.2938], ["B", 0.7637, 0.067, 0.9999], ["O", 0.1502, 0.9428, 0.7824], ["O", 0.9633, 0.4175, 0.6441], ["B", 0.7549, 0.4675, 0.0494], ["O", 0.0063, 0.2792, 0.7797], ["Hf", 0.7393, 0.0807, 0.5622], ["B", 0.5778, 0.0366, 0.0634], ["O", 0.6804, 0.9968, 0.0471], ["O", 0.9451, 0.2309, 0.9606], ["B", 0.2054, 0.8437, 0.7892], ["O", 0.2771, 0.2948, 0.2273], ["B", 0.9145, 0.9669, 0.4897], ["O", 0.0998, 0.4617, 0.795], ["O", 0.3904, 0.1667, 0.1334], ["O", 0.0934, 0.2379, 0.5456], ["O", 0.1319, 0.2144, 0.9227], ["O", 0.6884, 0.8108, 0.3917], ["B", 0.3317, 0.8239, 0.2137], ["O", 0.2063, 0.1356, 0.1287], ["Hf", 0.203, 0.0661, 0.8991], ["O", 0.9494, 0.6176, 0.6607], ["B", 0.7828, 0.547, 0.4411], ["O", 0.8135, 0.9594, 0.4344], ["O", 0.8076, 0.3228, 0.3209], ["B", 0.4827, 0.2193, 0.0978], ["O", 0.165, 0.7632, 0.8688], ["B", 0.5328, 0.7461, 0.7566], ["B", 0.9982, 0.4111, 0.7664], ["O", 0.4225, 0.1459, 0.6771], ["B", 0.5055, 0.7435, 0.1644], ["B", 0.7784, 0.2478, 0.4074], ["O", 0.8098, 0.4119, 0.139], ["B", 0.0709, 0.5726, 0.0273], ["B", 0.109, 0.1108, 0.1777], ["O", 0.8761, 0.5249, 0.4979], ["O", 0.1037, 0.7602, 0.4022], ["B", 0.1871, 0.2462, 0.4986], ["B", 0.8366, 0.0904, 0.8064], ["B", 0.3357, 0.1083, 0.4641], ["O", 0.7815, 0.5878, 0.3312], ["O", 0.8388, 0.1083, 0.0746], ["B", 0.0316, 0.2397, 0.8919], ["O", 0.4857, 0.7142, 0.0573], ["B", 0.7682, 0.8863, 0.3514], ["O", 0.2435, 0.1524, 0.7451], ["B", 0.593, 0.3848, 0.1154], ["O", 0.8153, 0.1532, 0.7067], ["O", 0.6432, 0.3477, 0.215], ["O", 0.0966, 0.9764, 0.9849], ["O", 0.109, 0.0439, 0.2762], ["Hf", 0.9922, 0.8917, 0.8855], ["O", 0.5032, 0.726, 0.8652], ["B", 0.1831, 0.0231, 0.3606], ["O", 0.9281, 0.0606, 0.5532], ["B", 0.7537, 0.3596, 0.2257], ["O", 0.725, 0.9264, 0.6373], ["O", 0.246, 0.5914, 0.8177], ["O", 0.3182, 0.9026, 0.1271], ["B", 0.8976, 0.7177, 0.6868], ["O", 0.4987, 0.4917, 0.4853], ["B", 0.3137, 0.155, 0.6688], ["O", 0.2146, 0.3131, 0.4094], ["B", 0.0817, 0.8632, 0.4452], ["B", 0.9255, 0.5233, 0.6005], ["O", 0.2758, 0.1701, 0.5438], ["O", 0.3775, 0.4099, 0.3524], ["O", 0.8064, 0.5217, 0.9651], ["O", 0.568, 0.6486, 0.3792], ["O", 0.6606, 0.7546, 0.9874], ["O", 0.76, 0.0837, 0.8868], ["O", 0.9463, 0.7887, 0.7601], ["O", 0.6352, 0.7678, 0.7279], ["O", 0.1578, 0.952, 0.4491], ["O", 0.8814, 0.8632, 0.9965], ["O", 0.9808, 0.8763, 0.4818], ["O", 0.2823, 0.0816, 0.3672], ["O", 0.173, 0.6066, 0.0001], ["Hf", 0.7706, 0.8104, 0.0988], ["B", 0.9364, 0.1643, 0.0572], ["O", 0.3452, 0.0153, 0.9607], ["B", 0.5858, 0.5562, 0.4517], ["B", 0.5556, 0.7308, 0.9685], ["B", 0.0565, 0.5876, 0.2283], ["O", 0.7964, 0.7359, 0.64], ["O", 0.643, 0.4622, 0.0442], ["O", 0.8321, 0.2626, 0.512], ["B", 0.6254, 0.7368, 0.3303], ["B", 0.1713, 0.7385, 0.3177], ["O", 0.4387, 0.0869, 0.4898], ["O", 0.7989, 0.8917, 0.2464], ["O", 0.9324, 0.0372, 0.8179], ["O", 0.4524, 0.7361, 0.6737], ["O", 0.0483, 0.5279, 0.1318], ["O", 0.5668, 0.1534, 0.0665], ["O", 0.8388, 0.6703, 0.1611], ["O", 0.2981, 0.8306, 0.7345], ["O", 0.2279, 0.4893, 0.65], ["B", 0.2906, 0.3403, 0.3296], ["B", 0.4892, 0.1198, 0.5925], ["O", 0.9116, 0.4435, 0.832], ["O", 0.2523, 0.8148, 0.2913], ["B", 0.7186, 0.8128, 0.667], ["O", 0.0141, 0.153, 0.1395], ["B", 0.3857, 0.9617, 0.0548], ["O", 0.4943, 0.3362, 0.0885], ["B", 0.1891, 0.5118, 0.754], ["B", 0.2758, 0.5709, 0.5805], ["B", 0.8652, 0.6151, 0.2598], ["B", 0.2919, 0.2012, 0.1659], ["O", 0.686, 0.5242, 0.4903], ["O", 0.4966, 0.9578, 0.079], ["O", 0.61, 0.7552, 0.2133], ["O", 0.2779, 0.685, 0.6033], ["O", 0.5948, 0.1225, 0.6056], ["B", 0.9042, 0.5156, 0.9164], ["O", 0.1527, 0.6437, 0.2546], ["Hf", 0.9521, 0.2275, 0.6191], ["O", 0.422, 0.7611, 0.2331], ["B", 0.3434, 0.7473, 0.6747], ["B", 0.1954, 0.6516, 0.8958], ["O", 0.3118, 0.5356, 0.4813]]}, "notes_on_the_results": {"known_limit": "Against 12 measured cases on GaN and SiC, ten of this method's conduction edges were within about 0.8 eV, as often high as low. MgO's was about 3 eV too low, and that of an oxide of Al and Ti 1.5 eV too high. So a change in the barrier for electrons between insulators was no better than predicting none. "}, "run_times": ["r²SCAN and HSE06 on the channel's crystal in our DFT code (4 atoms): 11 s on 16 vCPUs (Intel Xeon).", "melt, quench and vibrations of the glass with PET-MAD, 6 runs (125 atoms): 3,006 to 3,530 s each on 4 vCPUs (AMD EPYC, Intel Xeon).", "r²SCAN relaxation of the glass in our DFT code, 6 runs (125 atoms): 363 to 659 s each on 16 vCPUs (AMD EPYC).", "levels of the glass in our DFT code, once with HSE06 and twice with dielectric-dependent PBE0, 6 runs (125 atoms): 236 to 703 s each on 16 vCPUs (AMD EPYC, Intel Xeon).", "melt and quench of the insulator on the channel with PET-MAD, 10 runs (307 atoms): 1,235 to 3,859 s each on 16 vCPUs (AMD EPYC).", "r²SCAN relaxation of the stack in our DFT code, 10 runs (397 atoms): 432 to 1,212 s each on 16 vCPUs (AMD EPYC, Intel Xeon)."]}